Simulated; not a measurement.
{"material": "Cu2ZnGeTe4", "space_group": "I-42m (121)", "method": "Plane-wave PAW DFT in our DFT code, on a perfect, fully ordered crystal, which may really be disordered, or stable only at another pressure or temperature. The main method, r²SCAN, relaxed it at 0 K within its space group, and searched its primitive cell for a lower electronic or magnetic state. Its Fermi surface is in r²SCAN, PBEsol, LAK (the meta-GGA of Lebeda, Aschebrock and Kümmel), HSE06 and r²SCAN with spin–orbit coupling, all from that structure and any moments, with no further search. Spin–orbit coupling is left out unless it's named. The interpolated bands were cut into sheets at a row of energies, for a thermal mean at 295 K, and Chambers's formula was summed over the electrons' semiclassical orbits on them, without magnetic breakdown. Except in any section on phonons, the scattering isn't calculated. Every state is assumed to have either the same mean free path λ or the same relaxation time, whose size then cancels from the weak-field Hall coefficient.", "definitions": "The Hall tensor R is that of E = (R B) × J, and is negative for electrons. Its mean is a third of its trace. The Hall density is 1/|eR|, from that mean, and counts the carriers only for a single round pocket. ρλ is the resistivity times an equal path, and its mean is that of the mean conductivity. The Hall mobility is the size of the mean R over the mean resistivity, so in an anisotropic metal it mixes directions. It's left out where the anisotropy is extreme, or puts it above the mobility for every choice of axes. The ballistic conductance is per area of the named plane. x lies along a, y in the plane of a and b, and z at right angles to both.", "tests": "Our tests, as shares of a Hall tensor's largest component (or of 0.5e-10 m³/C, if that is more), for assumed scattering: in the main method, finer meshes and sheets moved about 4,000 metals' tensors at 0 K by a median 0.3%, about one in 100 by over 10%, and the worst by 56%. Our own sum over the triangles stands in for the orbits where the usual sheets failed, where ρλ differs over tenfold between directions, or where the tensors at 0 and 295 K lie very far apart. In PBEsol, VASP with BoltzTraP2 repeated 131 cells of up to 8 atoms within a median 2.5% for equal paths and 5% for equal times, though a tenth were over about 20% off, and the worst 73%. The finer settings moved the mean transverse magnetoresistance at 100 T nm by a median 0.3% of itself and up to 20%, where it's over 0.001%. HSE06's k-mesh is twice as coarse as the others', and neither it nor the phonons' meshes were tested.", "lab_check": "Our Hall coefficients missed their lab check, which was fixed beforehand for equal paths. In 15 nonmagnetic compounds at room temperature, two of them silicides and none an aluminide, the main method's differed from the measured ones by a median 59%, with one sign wrong, and 5 of 14 elements' signs were wrong too. For equal times the compounds' differed by 57%, with no sign wrong. With the phonons' own scattering they differed by 39%, with no sign wrong, in the 14 that gave a value. Most of the measurements are of films or were read off figures, and three doubtful ones were left out. Other studies of three of our worst misses, which we looked for only afterwards, differ from those used by up to tenfold and lie nearer to ours, so these figures may overstate our errors up to twofold.", "doubts": ["Dispersion may matter to its structure, and was left out, so any weakly bound layers or chains may lie too far apart.", "Some of these results are doubtful; see the notes after them."], "with_the_phonons'_scattering": "Its phonons weren't calculated, so its stability is unchecked too.", "Hall_coefficient_at_295_K_for_assumed_scattering_1e-10_m3_C": {"r²SCAN": {"equal_mean_free_paths": {"field along a": 75.8, "field along c": -291.0, "mean": -46.6}, "equal_relaxation_times": {"field along a": -578.0, "field along c": -853.0, "mean": -670.0}}, "PBEsol": {"equal_mean_free_paths": {"field along a": 51.3, "field along c": -12.2, "mean": 30.1}, "equal_relaxation_times": {"field along a": -111.0, "field along c": -172.0, "mean": -131.0}}, "r²SCAN with spin–orbit coupling": {"equal_mean_free_paths": {"field along a": -70.4, "field along c": -136.0, "mean": -92.3}, "equal_relaxation_times": {"field along a": -281.0, "field along c": -373.0, "mean": -311.0}}}, "no_result": {"LAK": "It has a gap, or at least no Fermi surface that could be resolved at 0 K.", "HSE06": "It has a gap, or at least no Fermi surface that could be resolved at 0 K."}, "its_mean_for_equal_paths": {"sign": "The methods disagree on its sign.", "range_across_methods_1e-10_m3_C": 122.0, "as_percent_of_their_mean_size": 220.0, "equal_times_give_the_opposite_sign_in": ["PBEsol"]}, "from_that_mean": {"r²SCAN": {"sign": "as of electrons", "Hall_density_1e22_per_cm3": 0.134, "Hall_density_per_atom": 0.0364, "Hall_mobility_for_each_nm_of_path_cm2_V_s": 0.834}, "r²SCAN with spin–orbit coupling": {"sign": "as of electrons", "Hall_density_1e22_per_cm3": 0.0676, "Hall_density_per_atom": 0.0184, "Hall_mobility_for_each_nm_of_path_cm2_V_s": 2.71}}, "by_band_in_r²SCAN_for_equal_paths": {"about": "The bands near the Fermi level, upwards in energy, but for those with next to no part. Two that a screw axis sticks together on a face of the zone count as one.", "bands": [{"percent_of_the_conductivity": 0.2, "part_of_the_mean_Hall_coefficient_1e-10_m3_C": 11.7}, {"percent_of_the_conductivity": 11.2, "part_of_the_mean_Hall_coefficient_1e-10_m3_C": 171.0}, {"percent_of_the_conductivity": 38.8, "part_of_the_mean_Hall_coefficient_1e-10_m3_C": 337.0}, {"percent_of_the_conductivity": 49.7, "part_of_the_mean_Hall_coefficient_1e-10_m3_C": -566.0}]}, "magnetoresistance": {"about": "The rise of the resistivity in a field, in % and to no finer than 0.001, for equal paths. It depends only on the field times the path. A mean is over fields and currents along x, y and z. These values have no lab check.", "transverse_mean": {"r²SCAN": {"100 T nm": 7.4, "1000 T nm": 290.0}, "PBEsol": {"100 T nm": 4.7, "1000 T nm": 170.0}, "r²SCAN with spin–orbit coupling": {"100 T nm": 3.1, "1000 T nm": 180.0}}, "longitudinal_mean": {"r²SCAN": {"100 T nm": 2.9, "1000 T nm": 19.0}, "PBEsol": {"100 T nm": 2.7, "1000 T nm": 24.0}, "r²SCAN with spin–orbit coupling": {"100 T nm": 0.21, "1000 T nm": 1.8}}, "in_r²SCAN_at_100_T_nm": {"field along x": {"current along x": 3.1, "current along y": 7.3, "current along z": 8.6}, "field along y": {"current along x": 7.3, "current along y": 3.1, "current along z": 8.6}, "field along z": {"current along x": 6.4, "current along y": 6.4, "current along z": 2.6}}}, "Fermi_surface": {"r²SCAN": {"rho_lambda_1e-16_ohm_m2": {"along a": 551.0, "along c": 574.0, "mean": 559.0}, "mean_speed_1e5_m_s": 3.11, "ballistic_conductance_1e15_S_m2": {"(001)": 0.013, "(100)": 0.0135, "(110)": 0.0135, "(101)": 0.0136, "(111)": 0.0135}}, "PBEsol": {"rho_lambda_1e-16_ohm_m2": {"along a": 183.0, "along c": 193.0, "mean": 186.0}, "mean_speed_1e5_m_s": 3.77, "ballistic_conductance_1e15_S_m2": {"(001)": 0.0383, "(100)": 0.0406, "(110)": 0.0407, "(101)": 0.0407, "(111)": 0.0406}}, "r²SCAN with spin–orbit coupling": {"rho_lambda_1e-16_ohm_m2": {"along a": 330.0, "along c": 364.0, "mean": 341.0}, "mean_speed_1e5_m_s": 3.56, "ballistic_conductance_1e15_S_m2": {"(001)": 0.0193, "(100)": 0.0206, "(110)": 0.0222, "(101)": 0.0219, "(111)": 0.023}}}, "at_0_K": {"Hall_coefficient_1e-10_m3_C": {"r²SCAN": {"equal_mean_free_paths": {"field along a": 533.0, "field along c": -280.0, "mean": 262.0}, "equal_relaxation_times": {"field along a": -889.0, "field along c": -1170.0, "mean": -983.0}}, "PBEsol": {"equal_mean_free_paths": {"field along a": 66.4, "field along c": 7.97, "mean": 46.9}, "equal_relaxation_times": {"field along a": -120.0, "field along c": -190.0, "mean": -144.0}}, "LAK": "It has a gap, or at least no Fermi surface that could be resolved at 0 K.", "HSE06": "It has a gap, or at least no Fermi surface that could be resolved at 0 K.", "r²SCAN with spin–orbit coupling": {"equal_mean_free_paths": {"field along a": -67.4, "field along c": -135.0, "mean": -90.0}, "equal_relaxation_times": {"field along a": -309.0, "field along c": -407.0, "mean": -342.0}}}, "largest_change_of_a_component_with_finer_meshes_and_sheets_in_r²SCAN": {"equal_mean_free_paths": {"1e-10_m3_C": 0.46, "percent_of_the_largest_component": 0.1}, "equal_relaxation_times": {"1e-10_m3_C": 2.9, "percent_of_the_largest_component": 0.2}}}, "copper_calculated_likewise": {"Hall_coefficient_at_295_K_1e-10_m3_C": {"with_the_phonons'_scattering": {"r²SCAN": -0.399, "PBEsol": -0.389, "RPBE": -0.477}, "equal_mean_free_paths": {"r²SCAN": -0.357, "PBEsol": -0.358, "LAK": -0.35, "HSE06": -0.375}, "equal_relaxation_times": {"r²SCAN": -0.452, "PBEsol": -0.453, "LAK": -0.444, "HSE06": -0.472}}, "transverse_magnetoresistance_at_100_T_nm_percent": {"r²SCAN": 0.027, "PBEsol": 0.027, "LAK": 0.027, "HSE06": 0.028}}, "structure_in_r²SCAN": {"conventional_cell": {"lengths_A": [6.0267, 6.0267, 11.9801], "angles_deg": [90.0, 90.0, 90.0]}, "primitive_vectors_A": [[-3.0134, 3.0134, 5.9901], [3.0134, -3.0134, 5.9901], [3.0134, 3.0134, -5.9901]], "fractional_sites": [["Cu", 0.75, 0.25, 0.5], ["Cu", 0.25, 0.75, 0.5], ["Zn", 0.0, 0.0, 0.0], ["Ge", 0.5, 0.5, 0.0], ["Te", 0.616, 0.616, 0.497], ["Te", 0.119, 0.119, 0.503], ["Te", 0.384, 0.881, 0.0], ["Te", 0.881, 0.384, 0.0]]}, "notes_on_the_results": {"doubts": ["In r²SCAN, PBEsol and r²SCAN with spin–orbit coupling its Fermi surface is small, so a slight shift of its bands or slight doping could change these values greatly.", "It has a gap, or nearly one, in LAK and HSE06, so it may be no metal. A hybrid's coarse mesh can open a false gap.", "For a field along at least one axis, the Hall coefficient's sign depends on the scattering.", "In r²SCAN its bands' parts of the mean Hall coefficient for equal paths nearly cancel, so unequal scattering could change even its sign."]}, "run_times": ["r²SCAN relaxation of the crystal, with a search for lower electronic states, in our DFT code (8 atoms): 352 s on 32 vCPUs (AMD EPYC).", "r²SCAN Fermi sheets at 295 K, with their orbits in a magnetic field, in our DFT code (8 atoms): 186 s on 16 vCPUs (Intel Xeon).", "r²SCAN Fermi sheets at 0 K, with their orbits in a magnetic field, in our DFT code, 2 runs (8 atoms): 75 to 86 s each on 16 vCPUs (AMD EPYC, Intel Xeon).", "PBEsol Fermi sheets at 295 K, with their orbits in a magnetic field, in our DFT code (8 atoms): 69 s on 16 vCPUs (Intel Xeon).", "PBEsol Fermi sheets at 0 K, with their orbits in a magnetic field, in our DFT code (8 atoms): 40 s on 16 vCPUs (Intel Xeon).", "LAK Fermi sheets at 295 K, with their orbits in a magnetic field, in our DFT code (8 atoms): 125 s on 16 vCPUs (Intel Xeon).", "LAK Fermi sheets at 0 K, with their orbits in a magnetic field, in our DFT code (8 atoms): 92 s on 16 vCPUs (Intel Xeon).", "HSE06 Fermi sheets at 295 K, with their orbits in a magnetic field, in our DFT code (8 atoms): 177 s on 16 vCPUs (AMD EPYC).", "HSE06 Fermi sheets at 0 K, with their orbits in a magnetic field, in our DFT code (8 atoms): 157 s on 16 vCPUs (AMD EPYC).", "r²SCAN with spin–orbit coupling Fermi sheets at 295 K, with their orbits in a magnetic field, in our DFT code (8 atoms): 109 s on 16 vCPUs (AMD EPYC).", "r²SCAN with spin–orbit coupling Fermi sheets at 0 K, with their orbits in a magnetic field, in our DFT code (8 atoms): 366 s on 16 vCPUs (Intel Xeon)."]}